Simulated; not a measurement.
{"formula": "Ba2Cu2FeF11", "space_group": "P3_2", "property": "relaxed structure and formation energy", "method": {"name": "r²SCAN+U (U = 2.5 eV on Fe)", "program": "dft", "known_error": "On oxides and halides with a U in our tests, it missed measured formation enthalpies by 0.03 eV per atom and volumes by 1% on average. Its competing phases and elements may have used any of our builds. Put on one zero, their energies agreed within 0.13 meV per atom in nine of ten, but about one magnetic run in fifty ended in another state."}, "notes": ["A learned potential took the relaxation's first steps, and DFT finished it. No distortion of lower symmetry was looked for, except any that an order of spins or orbitals brings, so the crystal may be unstable against one.", "The hull is built from a list of measured and predicted phases of these elements, in the same method. Most of those were relaxed by a learned potential and then loosely by DFT, which in a few left the potential's cell as it was.", "The energies of the metals with a U, and of O₂, F₂ and Cl₂, each have a shift that is fitted to measured formation enthalpies.", "In our tests on fluorides of Cr and Co, the method favoured the metal's higher valence by about 0.2 eV per metal atom, which bears on the energy above the hull.", "A label such as Ba1 counts that element's sites, in the structure's order.", "The formation energy is relative to bcc Ba, fcc Cu, Fe's fitted energy and F₂'s fitted energy.", "Our list of phases has no other structure of this formula, so none was compared.", "Its gap is called direct or indirect in the zone of the magnetic cell, which is twice as large as the crystal's primitive cell and folds its bands.", "r²SCAN+U can choose the wrong magnetic order, or give one to a crystal that really has none."], "caution": "Some of these results are doubtful; see the notes after them.", "values": {"formation_energy_eV_per_atom": -2.962, "energy_above_hull_meV_per_atom": 1, "band_gap_eV": 1.78, "gap_is_direct": true, "least_direct_gap_eV": 1.78, "density_g_per_cm3": 4.95, "volume_Å3_per_atom": 13.97, "magnetic_order": "antiferromagnetic", "kind_of_order_is_decided_in_this_method": true, "net_moment_μB_per_formula_unit": 0.0, "dimensions_of_bonding": 3, "is_polar": true, "nearest_neighbours_Å": {"Cu–F": 1.87, "Fe–F": 1.9, "Ba–F": 2.65}, "neighbours": {"Ba1": "10 F at 2.65 to 3.07 Å [3 more F at 3.51 to 3.59 Å]", "Ba2": "12 F at 2.66 to 3.25 Å", "Cu1": "6 F (4 at 1.87 to 1.93, 1 at 2.20 and 1 at 2.66 Å)", "Cu2": "6 F (4 at 1.88 to 1.97 and 2 at 2.30 to 2.31 Å)", "Fe": "6 F at 1.90 to 1.98 Å [FeF₆ octahedron, angles 83 to 102°]", "F1": "1 Fe at 1.90 Å and 2 Ba at 2.66 and 2.91 Å", "F2": "1 Cu at 1.88 Å and 2 Ba at 2.77 and 2.81 Å", "F3": "1 Fe at 1.92 Å, 1 Cu at 2.66 Å and 2 Ba at 2.66 and 3.07 Å", "F4": "2 Cu at 1.87 and 1.95 Å (127° apart) and 1 Ba at 2.92 Å", "F5": "1 Fe at 1.92 Å, 2 Cu at 2.20 and 2.31 Å and 1 Ba at 2.75 Å", "F6": "1 Fe at 1.94 Å, 1 Cu at 2.30 Å (Fe–F–Cu 117°) and 2 Ba at 2.65 and 2.77 Å", "F7": "1 Cu at 1.93 Å, 1 Fe at 1.98 Å (Cu–F–Fe 114°) and 1 Ba at 3.25 Å", "F8 and F11": "1 Cu at 1.89 Å and 3 Ba at 2.77 to 3.06 Å", "F9": "1 Fe at 1.96 Å and 3 Ba (1 at 2.74, 1 at 2.82 and 1 at 3.02 Å)", "F10": "2 Cu at 1.93 and 1.97 Å (107° apart) and 2 Ba at 2.85 and 2.87 Å"}, "shortest_distances_of_other_pairs_Å": {"Cu–Cu": 3.14, "Cu–Fe": 3.27, "Ba–Cu": 3.69, "Ba–Fe": 3.76}, "lowest_mixture_of_other_formulas": [{"formula": "BaFeF5", "space_group": "P2_1/c", "share_of_atoms": 0.438, "formation_energy_eV_per_atom": -3.359, "structure_is_from": "the Materials Project"}, {"formula": "Ba6Cu11F34", "space_group": "P-1", "share_of_atoms": 0.398, "formation_energy_eV_per_atom": -2.703, "structure_is_from": "the Materials Project"}, {"formula": "Ba2Cu5F14", "space_group": "C2/c", "share_of_atoms": 0.164, "formation_energy_eV_per_atom": -2.541, "structure_is_from": "the Materials Project"}], "energy_above_that_mixture_meV_per_atom": 1}, "structure": {"cell": {"a": 7.424, "c": 14.049}, "sites": [["Ba", "3a", -0.0014, 0.1649, 0], ["Ba", "3a", 0.5236, 0.2089, 0.8068], ["Cu", "3a", 0.0953, 0.4548, 0.7544], ["Cu", "3a", 0.3279, 0.3115, 0.5839], ["Fe", "3a", 0.167, 0.5082, 0.2683], ["F", "3a", 0.0277, 0.3931, 0.1517], ["F", "3a", 0.0493, 0.1755, 0.5438], ["F", "3a", 0.0595, 0.6107, 0.59], ["F", "3a", 0.0823, 0.7481, 0.0475], ["F", "3a", 0.2024, 0.5359, 0.9025], ["F", "3a", 0.2446, 0.0051, 0.6605], ["F", "3a", 0.2685, 0.5939, 0.3997], ["F", "3a", 0.3029, 0.1146, 0.1264], ["F", "3a", 0.4178, 0.3718, 0.9643], ["F", "3a", 0.4286, 0.3497, 0.4518], ["F", "3a", 0.5892, 0.1927, 0.2939]], "relaxed_in": "r²SCAN+U (U = 2.5 eV on Fe)", "before_relaxation": {"source": "a guess, made by putting other elements into another crystal's structure, and relaxing or resizing it with learned potentials", "space_group": "P3_2", "cell": {"a": 7.445, "c": 14.318}, "sites": [["Ba", "3a", 0.0042, 0.1669, 0], ["Ba", "3a", 0.5295, 0.2158, 0.8001], ["Cu", "3a", 0.0993, 0.4584, 0.7522], ["Cu", "3a", 0.3263, 0.319, 0.5817], ["Fe", "3a", 0.1661, 0.5032, 0.264], ["F", "3a", 0.0242, 0.3924, 0.1492], ["F", "3a", 0.0417, 0.1747, 0.5451], ["F", "3a", 0.058, 0.6091, 0.583], ["F", "3a", 0.0845, 0.7478, 0.0416], ["F", "3a", 0.2081, 0.5376, 0.8962], ["F", "3a", 0.2427, 0.0057, 0.6564], ["F", "3a", 0.2694, 0.5974, 0.3926], ["F", "3a", 0.3118, 0.1187, 0.1189], ["F", "3a", 0.4204, 0.3767, 0.9624], ["F", "3a", 0.423, 0.3504, 0.4533], ["F", "3a", 0.5807, 0.1883, 0.2921]]}}, "notes_on_the_results": {"notes": ["Through its 10 F, Ba1 shares faces with 2 Ba, edges with 2 Ba, 4 Cu and 2 Fe, and corners with 3 Ba, 2 Cu and 1 Fe. Through its 12 F, Ba2 shares faces with 2 Ba, 1 Cu and 1 Fe, edges with 4 Ba, 2 Cu and 1 Fe, and corners with 1 Ba, 4 Cu and 1 Fe. Through its 6 F, Cu1 shares edges with 3 Ba, 1 Cu and 1 Fe, and corners with 4 Ba, 1 Cu (Cu–F–Cu 127°) and 1 Fe. Through its 6 F, Cu2 shares a face with 1 Ba, edges with 3 Ba and 1 Cu, and corners with 2 Ba, 1 Cu (Cu–F–Cu 127°) and 2 Fe. Through its 6 F, Fe shares a face with 1 Ba, edges with 3 Ba and 1 Cu, and corners with 2 Ba and 3 Cu.", "The relaxed crystal is itself among the listed phases, one built by analogy with a form of Ba₂Cu₂AlF₁₁.", "Occupations of the d shells' natural orbitals, out of 1 for each spin, with U = 2.5 eV on Fe: Fe, majority 0.99 × 5 and minority 0.21, 0.20, 0.09, 0.08 × 2.", "The crystal has moments on Cu, which has no U, and in our tests on such compounds the gap in r²SCAN+U was typically a third of HSE06's."]}, "run_times": {"relaxation_and_ground_state": ["The learned potential PET-OMat, first guess at the structure, which DFT may not use (48 atoms): 11 s on 4 vCPUs (AMD EPYC).", "r²SCAN+U single point, 22 runs (spin-polarised): from 16 s (48 atoms, 18 k-points, light settings) to 2.6 min (96 atoms, 16 k-points, light settings) on 16 vCPUs, summing to 21 min.", "r²SCAN+U single point (48 atoms, 18 k-points, light settings): 71 s on 4 vCPUs (Intel Xeon).", "r²SCAN+U relaxation, 2 runs (spin-polarised, 6 steps): 49 s (48 atoms, 18 k-points) and 61 s (96 atoms, 9 k-points) on 16 vCPUs (AMD EPYC).", "r²SCAN+U single point with band energies, 2 runs (96 atoms, 36 k-points, spin-polarised): 3.3 min (bands at 17 k-points) and 7.3 min (bands at 32 k-points) on 16 vCPUs.", "Together these used 9.1 vCPU-hours."]}}